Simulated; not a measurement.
{"formula": "Bi2MgNiO6", "space_group": "P2_1/c", "property": "altermagnetism and spin splitting", "method": {"name": "r²SCAN+U (U = 2.4 eV on Ni)", "program": "The DFT code and BoltzTraP2 26.3.1", "known_error": "Its classing of a given order agreed with a second analysis for all 137 antiferromagnets in our tests, and r²SCAN overstated the largest splitting by 40% in the one metal that we set against photoemission (Yang et al., arXiv:2405.12575)."}, "notes": ["A mean splitting is over a k-mesh with points where symmetry allows no splitting, which in our tests made it typically 5% too low, and can hide most of a small one.", "The remaining notes are on the crystal's structure and ground state.", "r²SCAN+U can choose the wrong magnetic order, or give one to a crystal that really has none."], "caution": "The crystal's structure or ground state is in some doubt; see the notes after the results.", "values": {"is_altermagnet": true, "largest_spin_moment_within_a_sphere_μB": 1.67, "wave_type": "d", "mean_splitting_in_the_top_1_eV_of_filled_states_eV": 0.035, "mean_splitting_in_the_bottom_1_eV_of_empty_states_eV": 0.043, "largest_splitting_in_those_filled_states_eV": 0.207, "largest_spin_polarisation_of_a_current_percent": 30, "is_clearly_below_other_sorts_of_order": true, "best_other_order_less_best_altermagnet_meV_per_magnetic_atom": 20}, "structure": {"cell": {"a": 5.342, "b": 5.672, "c": 9.393, "beta": 124.1}, "sites": [["Bi", "4e", 0.2202, 0.0576, 0.7353], ["Mg", "2a", 0, 0, 0], ["Ni", "2d", 0.5, 0, 0.5], ["O", "4e", 0.1272, 0.1797, 0.4527], ["O", "4e", 0.2372, 0.6944, 0.4229], ["O", "4e", 0.3844, 0.061, 0.2537]], "relaxed_in": "r²SCAN+U (U = 2.4 eV on Ni)", "starting_structure": "a calculated one from the Alexandria database"}, "ground_state": {"method": "r²SCAN+U", "program": "dft", "energy_above_hull_meV_per_atom": 78, "magnetic_order": "antiferromagnetic"}, "notes_on_the_results": {"notes": ["In the calculated order, spins are parallel out to 5.34 Å, and opposed in all of the Ni–Ni pairs at 5.49 Å and in all at 5.52 Å. The real crystal's pattern can be another.", "It is an altermagnet, of d-wave type. No translation or inversion takes one spin's atoms to the other's, but a twofold screw rotation does. So the two spins' bands are split, with a sign that changes across two surfaces through Γ. Of the orders that were searched, the best that isn't an altermagnet lies 20 meV per Ni higher. That compares the best order of each sort on the structure and k-points of the search's rougher runs, and so leaves out what each gains by relaxing. An order that alternates from cell to cell is no altermagnet. For each of the 7 distinct ways to double the cell, the one that is most like this order was also run, with no atom moved from this order's own relaxed structure. The lowest of those, which alternates across the (010) planes, lies 22 meV per Ni higher. The energy that is given for the best other order counts the lowest of the doubled cells too.", "The splittings leave out spin–orbit coupling, and are between each band and the same band of the other spin at its k-point. The largest splitting found in the top 1 eV of the filled states is 0.21 eV, between −1.20 and −0.99 eV from the Fermi level, at a point near k = (0.17, 0.31, −0.08). Bands are paired in order of energy, which understates a splitting where they cross. By BoltzTraP2, at 300 K and with one relaxation time for both spins, a current is polarised by up to 30%, one way roughly along [2 3 2] and the other way roughly along [2 −3 2]. Here k is in the reciprocal axes of the conventional cell.", "The remaining notes are on the crystal's structure and ground state.", "The crystal comes out as a metal with its U, which suits insulators: a U favours moments, and an order of charges or orbitals that would open a gap can be missed."]}, "run_times": {"this_property": ["BoltzTraP2, band interpolation and Boltzmann transport for one spin (20 atoms, 4 bands, 434 irreducible k-points): 3 s on 16 vCPUs (AMD EPYC).", "r²SCAN+U single point, 8 runs (spin-polarised): from 40 s to 1.8 min (both of those: 40 atoms, 96 k-points) on 16 vCPUs (AMD EPYC), summing to 9.3 min.", "Together these used 2.5 vCPU-hours."]}}